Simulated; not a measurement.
{"material": "amorphous Ge₃₁As₁₂Te₄₇Se₁₀", "family": "infrared chalcogenide glasses", "design": {"base": "Te", "second": "As", "second_percent": 12, "third": "Se", "third_percent": 10, "fourth": "Ge", "fourth_percent": 31}, "nominal_atomic_percent": {"As": 12.0, "Ge": 31.0, "Se": 10.0, "Te": 47.0}, "method": "One cell of this glass, which learned potentials quenched from the melt and DFT then relaxed. One cell's values scatter about the glass's. The melts were cooled under a load, which was chosen to bring six trial glasses near their measured densities. So fast a quench leaves more disorder than a real glass has, and the composition may really crystallise or unmix. VASP then calculated the cells in r²SCAN+rVV10 at one k-point, without spin. A cell counts as relaxed if no force is over 0.15 eV/Å. A learned potential proposes how the ions follow a strain or a field, and directions in which it slides are pinned. That can leave one cell's modulus a fifth too high. The moduli are Voigt's averages, an upper bound. Neighbours are counted within 0.4 Å of the sum of their covalent radii but not across four-membered rings, and their means are over the atoms. The mean bond length averages each kind of bond's median. The formation energy is from the elements' crystals and molecules, whose runs had their own cutoff and k-meshes, with no correction. The electrons' responses are plain r²SCAN's. The spectrum is of independent electrons on a finer mesh, with the empty bands raised by HSE06's shift. Tauc's line is fitted where α is 100,000 to 400,000 per cm. The index is at 1550 nm, from that spectrum alone. The index leaves out the defects' absorption, below the Tauc gap or under 0.25 eV in r²SCAN. A nearly gapless cell's index can be a fifth from the others'.", "check_against_measurements": {"summary": "Against measurements on chalcogenide films and glasses, this method's mean error, and its root-mean-square error in a change, were: density 3% low and 4% (32 cases, and 1 with no value); Young's modulus 14% low and 20% (32 cases); index 7% high and 11% (18 cases); dielectric constant κ 4% high and 24% (8 cases, and 2 with no value); Tauc gap 22% low and 29% (27 cases). Over amorphous materials of all sorts, they were 1% high and 2% for 50 bond lengths, and 1% high and 13% for 53 coordination numbers. Between like materials the Tauc gap did no better than predicting no change. There were too few cases to judge dielectric constant κ. No formation energy or thermal conductivity was compared.", "properties": {"density": {"bar": "met", "least_change_taken_as_resolved": "10%"}, "Young's modulus": {"bar": "missed, with an error in a change of 20%, against a bar of 13% and 44% for predicting no change", "least_change_taken_as_resolved": "22%"}, "refractive index": {"bar": "missed, with an error in a change of 11%, against a bar of 3.5% and 22% for predicting no change", "least_change_taken_as_resolved": "13%"}, "mean bond length": {"bar": "missed, with an error in a change of 2.7% among films, against a bar of 2% and 22% for predicting no change", "least_change_taken_as_resolved": "4%"}, "mean coordination number": {"bar": "missed, with an error in a change of 13% (15% among films), against a bar of 10% and 69% for predicting no change", "least_change_taken_as_resolved": "17%"}}, "failed": {"Tauc gap, between like materials": "an error in a change of 29%, against a bar of 9% and 24% for predicting no change"}}, "atoms_in_the_cell": {"As": 12, "Ge": 31, "Se": 10, "Te": 47}, "density_g_per_cm3": 5.207, "youngs_modulus_gpa": 21.202, "mean_coordination": 2.74, "mean_bond_length_angstrom": 2.603, "formation_energy_ev_per_atom": 0.025, "refractive_index": 4.177, "tauc_gap_ev": 0.599, "bulk_modulus_gpa": 17.8, "shear_modulus_gpa": 8.145, "hse06_gap_between_levels_at_gamma_ev": 0.786, "failures": ["It gave no response to a field. Its ε∞ was very uneven or far too large, as a level in the gap can make it, and is left out."], "structure_from_the_learned_potential": {"cubic_cell_side_angstrom": 14.613, "positions_angstrom": {"As": [[9.032, 0.499, 7.097], [8.622, 0.194, 9.531], [7.326, 11.904, 12.158], [6.053, 9.596, 9.931], [12.396, 1.51, 11.024], [3.099, 1.282, 7.677], [9.312, 6.618, 2.18], [13.44, 3.55, 10.053], [9.628, 8.288, 0.393], [11.519, 1.903, 6.94], [11.49, 9.823, 7.625], [8.934, 0.05, 2.487]], "Ge": [[2.808, 12.002, 9.244], [9.539, 11.253, 8.15], [5.104, 13.617, 0.17], [6.799, 14.289, 6.444], [4.496, 9.07, 1.787], [0.747, 7.83, 2.005], [8.265, 2.963, 4.96], [14.081, 7.727, 14.498], [12.973, 4.729, 12.162], [6.255, 6.215, 3.573], [4.827, 0.938, 9.373], [10.111, 2.056, 10.243], [1.271, 9.84, 3.393], [14.503, 9.385, 8.188], [0.396, 2.405, 14.124], [5.307, 4.861, 6.645], [5.454, 1.798, 2.652], [8.981, 12.222, 13.965], [1.167, 0.806, 9.161], [10.139, 10.095, 1.981], [14.569, 11.455, 6.631], [7.073, 3.95, 10.876], [2.367, 2.494, 2.914], [11.919, 6.197, 6.115], [5.751, 7.224, 9.344], [2.82, 0.024, 0.538], [5.405, 11.396, 13.634], [11.684, 7.114, 14.447], [1.497, 6.435, 5.461], [14.378, 14.582, 2.219], [2.44, 9.015, 12.288]], "Se": [[8.901, 3.036, 12.079], [5.833, 9.196, 14.443], [2.276, 14.482, 2.891], [14.596, 6.148, 3.486], [6.474, 2.65, 8.951], [12.706, 9.768, 9.711], [5.892, 13.981, 2.353], [8.28, 11.489, 1.509], [4.939, 7.299, 7.145], [7.83, 5.409, 5.212]], "Te": [[11.098, 4.924, 1.176], [2.436, 8.933, 5.484], [0.859, 3.529, 5.858], [0.463, 14.189, 14.097], [10.14, 12.754, 10.204], [8.043, 6.054, 9.76], [7.194, 10.183, 7.587], [0.54, 5.583, 13.374], [11.43, 3.242, 4.676], [2.305, 12.506, 6.587], [11.327, 6.656, 11.912], [10.141, 7.589, 7.517], [3.232, 2.594, 0.242], [10.467, 3.865, 8.342], [10.111, 12.855, 6.094], [7.334, 12.399, 4.819], [14.184, 6.827, 7.504], [0.002, 9.811, 13.12], [11.291, 11.228, 13.247], [14.323, 2.707, 2.189], [11.37, 0.655, 3.375], [13.951, 11.455, 4.068], [12.276, 11.395, 1.23], [3.169, 11.623, 12.403], [3.073, 11.203, 2.119], [14.23, 1.161, 6.906], [2.707, 3.895, 7.918], [9.269, 0.17, 14.426], [3.844, 5.962, 10.642], [7.016, 5.738, 1.152], [5.701, 13.227, 8.575], [3.026, 7.038, 1.056], [6.142, 8.802, 3.802], [12.104, 2.553, 13.457], [6.394, 0.591, 13.13], [1.09, 2.643, 11.096], [5.299, 4.754, 12.581], [2.186, 9.305, 9.432], [0.483, 13.126, 10.144], [7.98, 9.372, 11.661], [5.577, 1.762, 5.422], [3.856, 0.839, 11.732], [12.154, 7.849, 4.017], [12.695, 13.015, 7.704], [9.864, 9.475, 4.48], [4.055, 5.043, 4.208], [8.112, 2.605, 2.239]]}}, "structure_relaxed_by_dft": {"cubic_cell_side_angstrom": 14.688, "positions_angstrom": {"As": [[9.234, 0.555, 7.064], [8.664, 0.247, 9.48], [7.425, 12.061, 12.212], [6.155, 9.764, 9.957], [12.301, 1.515, 11.104], [3.141, 1.164, 7.664], [9.419, 6.645, 2.231], [13.385, 3.533, 10.098], [9.691, 8.332, 0.414], [11.485, 1.963, 7.217], [11.569, 9.85, 7.74], [9.065, 0.015, 2.525]], "Ge": [[2.883, 12.117, 9.224], [9.637, 11.341, 8.259], [5.076, 13.662, 0.208], [6.89, 14.401, 6.413], [4.543, 9.113, 1.7], [0.753, 7.828, 2.02], [8.288, 2.962, 5.022], [14.177, 7.76, 14.574], [13.008, 4.745, 12.23], [6.281, 6.207, 3.533], [4.842, 0.914, 9.404], [10.024, 2.14, 10.366], [1.263, 9.877, 3.367], [14.609, 9.378, 8.189], [0.33, 2.422, 14.158], [5.406, 4.947, 6.661], [5.628, 1.95, 2.523], [9.056, 12.321, 14.058], [1.124, 0.771, 9.06], [10.185, 10.16, 1.993], [0.011, 11.463, 6.642], [6.977, 3.959, 10.954], [2.117, 2.46, 2.972], [12.0, 6.286, 6.127], [5.74, 7.359, 9.425], [2.751, 14.663, 0.542], [5.484, 11.487, 13.681], [11.771, 7.19, 14.53], [1.585, 6.382, 5.496], [14.286, 14.571, 2.128], [2.506, 9.136, 12.354]], "Se": [[8.79, 3.056, 12.203], [5.845, 9.24, 14.401], [2.115, 14.514, 2.889], [0.031, 6.153, 3.548], [6.437, 2.68, 8.984], [12.827, 9.749, 9.794], [5.913, 14.152, 2.354], [8.301, 11.563, 1.507], [4.978, 7.381, 7.194], [7.847, 5.439, 5.209]], "Te": [[11.303, 5.033, 1.287], [2.448, 8.917, 5.421], [0.624, 3.542, 6.07], [0.382, 14.253, 14.122], [10.232, 12.954, 10.253], [7.968, 6.094, 9.878], [7.328, 10.22, 7.611], [0.5, 5.555, 13.459], [11.551, 3.24, 4.947], [2.374, 12.487, 6.591], [11.371, 6.691, 11.988], [10.194, 7.655, 7.525], [3.188, 2.566, 0.38], [10.234, 3.935, 8.462], [10.298, 12.901, 6.155], [7.612, 12.557, 4.794], [14.27, 6.788, 7.568], [0.177, 9.962, 13.423], [11.279, 11.152, 13.339], [14.202, 2.653, 2.102], [11.381, 0.579, 3.732], [14.036, 11.551, 4.088], [12.298, 11.491, 1.219], [3.25, 11.748, 12.418], [3.162, 11.25, 2.172], [14.317, 0.908, 6.828], [2.793, 3.778, 7.8], [9.418, 0.176, 14.508], [3.805, 6.041, 10.624], [7.196, 5.64, 1.161], [5.746, 13.286, 8.551], [3.058, 7.063, 1.061], [6.214, 8.811, 3.695], [12.098, 2.601, 13.547], [6.306, 0.627, 13.211], [1.008, 2.613, 10.972], [5.138, 4.738, 12.6], [2.225, 9.427, 9.466], [0.588, 13.235, 10.249], [8.109, 9.54, 11.67], [5.654, 1.787, 5.354], [3.849, 0.794, 11.763], [12.315, 7.997, 4.07], [12.919, 13.044, 7.867], [9.963, 9.55, 4.506], [4.094, 5.034, 4.231], [8.361, 2.621, 2.277]]}}, "run_times": ["melt and quench on a learned NEP in LAMMPS, and an anneal on PET-MAD-S 1.6, 6 runs (100 atoms): 987 to 1,031 s each on 4 vCPUs (AMD EPYC).", "r²SCAN+rVV10 relaxation in VASP, 6 runs (100 atoms): 423 to 1,277 s each on 16 vCPUs (AMD EPYC, Intel Xeon).", "r²SCAN response to a field in VASP, with no result: 162 s on 16 vCPUs (AMD EPYC).", "r²SCAN+rVV10 elastic constants in VASP, 6 runs (100 atoms): 854 to 1,339 s each on 16 vCPUs (AMD EPYC, Intel Xeon).", "HSE06 levels in VASP, 4 runs (100 atoms): 171 to 269 s each on 16 vCPUs (AMD EPYC).", "r²SCAN optical spectrum in VASP, 4 runs (100 atoms): 459 to 985 s each on 16 vCPUs (AMD EPYC).", "r²SCAN response to a field in VASP, 3 runs (100 atoms): 1,473 to 3,266 s each on 16 vCPUs (AMD EPYC, Intel Xeon).", "r²SCAN+rVV10 force constants in VASP, 3 runs (100 atoms): 476 to 681 s each on 16 vCPUs (AMD EPYC)."]}